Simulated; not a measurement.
{"formula": "CaAgSbTe3", "space_group": "P2_1/m", "property": "relaxed structure and formation energy", "method": {"name": "r²SCAN+rVV10", "program": "dft"}, "notes": ["The values with spin–orbit coupling rest on a further run, with no atom moved. All the others leave it out.", "The hull is built from a list of measured and predicted phases of these elements, in the same method. Most of those were relaxed by a learned potential and then loosely by DFT, which in a few left the potential's cell as it was.", "In our tests the cohesive energies of 22 transition metals missed by 0.4 eV per atom on average, and a compound carries its elements' errors in proportion.", "A label such as Te1 counts that element's sites, in the structure's order.", "The formation energy is relative to fcc Ag, fcc Ca, rhombohedral Sb and trigonal Te.", "Our list of phases has no other structure of this formula, so none was compared.", "r²SCAN+rVV10 puts Cu's and Ag's filled d levels too high, so such a compound's gap is typically 0.6 to 1.1 eV too narrow, and can close.", "With spin–orbit coupling a gap in r²SCAN+rVV10 is usually too narrow, so it needn't be nearer the real one than the gap without."], "structure": {"cell": {"a": 8.771, "b": 4.334, "c": 9.632, "beta": 102}, "sites": [["Ag", "2e", 0.0758, 0.25, 0.0797], ["Ca", "2e", 0.1802, 0.25, 0.7575], ["Sb", "2e", 0.6698, 0.25, 0.6532], ["Te", "2e", 0.0972, 0.25, 0.3831], ["Te", "2e", 0.5792, 0.25, 0.3379], ["Te", "2e", 0.7372, 0.25, 0.9901]], "relaxed_in": "r²SCAN+rVV10", "before_relaxation": {"source": "a calculated one from the Alexandria database", "space_group": "P2_1/m", "cell": {"a": 8.863, "b": 4.375, "c": 9.707, "beta": 100.84}, "sites": [["Ag", "2e", 0.0751, 0.25, 0.0835], ["Ca", "2e", 0.1739, 0.25, 0.7594], ["Sb", "2e", 0.6678, 0.25, 0.6525], ["Te", "2e", 0.1, 0.25, 0.3867], ["Te", "2e", 0.5833, 0.25, 0.3395], ["Te", "2e", 0.7401, 0.25, 0.9911]]}}, "values": {"formation_energy_eV_per_atom": -0.643, "energy_above_hull_meV_per_atom": 73, "cohesive_energy_eV_per_atom": 3.26, "band_gap_eV": 0.91, "gap_is_direct": false, "least_direct_gap_eV": 1.03, "density_g_per_cm3": 6.05, "volume_Å3_per_atom": 29.85, "magnetic_order": "none", "formation_energy_with_spin_orbit_eV_per_atom": -0.634, "band_gap_with_spin_orbit_eV": 0.69, "least_direct_gap_with_spin_orbit_eV": 0.79, "dimensions_of_bonding": 3, "is_polar": false, "nearest_neighbours_Å": {"Ag–Ag": 2.82, "Ag–Te": 2.88, "Sb–Te": 2.97, "Ca–Te": 3.22}, "neighbours": {"Ag": "2 Ag at 2.82 Å, 4 Te (2 at 2.88, 1 at 2.89 and 1 at 2.92 Å) and 1 Ca at 3.41 Å [AgTe₄ tetrahedron, angles 98 to 122°]", "Ca": "7 Te at 3.22 to 3.53 Å and 1 Ag at 3.41 Å", "Sb": "6 Te at 2.97 to 3.18 Å [SbTe₆ octahedron, angles 86 to 97°]", "Te1": "1 Ag at 2.89 Å, 2 Sb at 3.05 Å and 3 Ca (2 at 3.33 and 1 at 3.53 Å)", "Te2": "3 Sb (1 at 2.97 and 2 at 3.09 Å) and 2 Ca at 3.29 Å", "Te3": "3 Ag (2 at 2.88 and 1 at 2.92 Å), 1 Sb at 3.18 Å and 2 Ca at 3.22 Å"}, "shortest_distances_of_other_pairs_Å": {"Ag–Sb": 3.73}, "lowest_mixture_of_other_formulas": [{"formula": "Sb2Te3", "space_group": "R-3m", "share_of_atoms": 0.417, "formation_energy_eV_per_atom": -0.128, "structure_is_from": "the Materials Project"}, {"formula": "CaTe", "space_group": "Fm-3m", "share_of_atoms": 0.333, "formation_energy_eV_per_atom": -1.927, "structure_is_from": "the Materials Project"}, {"formula": "Ag2Te", "space_group": "P2_1/c", "share_of_atoms": 0.25, "formation_energy_eV_per_atom": -0.081, "structure_is_from": "the Materials Project"}], "energy_above_that_mixture_meV_per_atom": 73}, "notes_on_the_results": {"notes": ["DFT reaches this structure both by itself and after a learned potential has taken the relaxation's first steps. No distortion of lower symmetry was looked for, except any that an order of spins or orbitals brings, so the crystal may be unstable against one.", "Through its 4 Te, Ag shares edges with 2 Ag, 3 Ca and 2 Sb, and corners with 2 Ag (Ag–Te–Ag 98°), 3 Ca and 1 Sb. Through its 7 Te, Ca shares faces with 2 Ca, edges with 3 Ag, 2 Ca and 4 Sb, and corners with 3 Ag and 6 Sb. Through its 6 Te, Sb shares edges with 2 Ag, 4 Ca and 4 Sb, and corners with 1 Ag and 6 Ca.", "No moments survive from a start with parallel spins.", "The band gap is indirect, from Γ to a point near k = (0.5, 0, −0.17). The least direct gap lies at a point near k = (0.53, 0, −0.25). Here k is in the reciprocal axes of the conventional cell."], "on_the_method": {"known_error": "On compounds with a large volume per atom in our tests, it missed measured formation enthalpies by 0.06 eV per atom and volumes by 1.7% on average. Its competing phases and elements may have used any of our builds. Put on one zero, their energies agreed within 0.13 meV per atom in nine of ten, but about one magnetic run in fifty ended in another state."}}, "run_times": {"relaxation_and_ground_state": ["The learned potential PET-MAD, first guess at the structure, which DFT may not use (12 atoms): 15 s on 4 vCPUs (AMD EPYC).", "r²SCAN+rVV10 single point, 3 runs (12 atoms): from 10 s (36 k-points) to 20 s (24 k-points, spin-polarised) on 4 vCPUs (AMD EPYC), summing to 50 s.", "r²SCAN+rVV10 single point, 2 runs (12 atoms): 12 s (120 k-points) and 14 s (128 k-points) on 16 vCPUs (AMD EPYC).", "r²SCAN+rVV10 relaxation, 2 runs (12 atoms): 11 s (24 k-points, 7 steps) and 15 s (30 k-points, 9 steps) on 16 vCPUs (AMD EPYC).", "r²SCAN+rVV10 single point with band energies, 3 runs (12 atoms, 72 k-points): from 10 s (bands at 11 k-points) to 17 s (bands at 92 k-points) on 16 vCPUs (AMD EPYC), summing to 39 s.", "r²SCAN+rVV10+SOC single point with band energies, 2 runs (12 atoms, 36 k-points): 18 s (with a search for the band edges over many further k-points) and 19 s (bands at 14 k-points) on 16 vCPUs (AMD EPYC).", "Together these used 38 vCPU-minutes."]}}